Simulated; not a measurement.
{"formula": "Sr2Au3Sn4Bi", "space_group": "P-4m2", "property": "electric field gradients and quadrupole couplings", "method": {"name": "r²SCAN", "program": "dft", "known_error": "These runs use's own PAW data, which differ from the ground state's."}, "notes": ["Spin–orbit coupling is left out, which can move the gradients at and beside Au, Sn and Bi. In our tests it moved some heavy elements' by next to nothing, and Bi's in Bi₂Se₃ by over half.", "The remaining notes are on the crystal's structure and ground state.", "r²SCAN puts grey tin, the reference for Sn, about 0.1 eV per atom too far below white tin, the metal (against the real difference in Mehl et al., arXiv:2010.07168). So a metal's formation energy can be about 0.1 eV too high for each Sn atom, as our fit to measured intermetallics also finds, with a wide scatter. That changes its energy above the hull only where elemental Sn is a competing phase."], "values": {"sites": {"Sr": {"Vzz_1e21_V_per_m2": 1.95, "asymmetry": 0.76, "isotope": "87Sr", "quadrupole_coupling_size_MHz": 14.4, "highest_NQR_line_MHz": 2.28}, "Au1": {"Vzz_1e21_V_per_m2": -11.7, "asymmetry": 0.0, "isotope": "197Au", "quadrupole_coupling_size_MHz": 155, "highest_NQR_line_MHz": 77.4}, "Au2": {"Vzz_1e21_V_per_m2": -3.44, "asymmetry": 0.07, "isotope": "197Au", "quadrupole_coupling_size_MHz": 45.4, "highest_NQR_line_MHz": 22.7}, "Sn1": {"Vzz_1e21_V_per_m2": -11.8, "asymmetry": 0.0}, "Sn2": {"Vzz_1e21_V_per_m2": -14.2, "asymmetry": 0.0}, "Sn3": {"Vzz_1e21_V_per_m2": 12.9, "asymmetry": 0.41}, "Bi": {"Vzz_1e21_V_per_m2": -36.1, "asymmetry": 0.0, "Vzz_axis": "along c", "isotope": "209Bi", "quadrupole_coupling_size_MHz": 368, "highest_NQR_line_MHz": 61.4}}}, "structure": {"cell": {"a": 4.86, "c": 11.503}, "sites": [["Sr", "2g", 0, 0.5, 0.2618], ["Au", "1a", 0, 0, 0], ["Au", "2g", 0, 0.5, 0.6234], ["Sn", "1c", 0.5, 0.5, 0.5], ["Sn", "1d", 0, 0, 0.5], ["Sn", "2g", 0, 0.5, 0.8547], ["Bi", "1b", 0.5, 0.5, 0]], "relaxed_in": "r²SCAN", "starting_structure": "a calculated one from the Alexandria database"}, "ground_state": {"method": "r²SCAN", "program": "dft", "energy_above_hull_meV_per_atom": 99, "magnetic_order": "none"}, "notes_on_the_results": {"notes": ["The gradients are for atoms at rest. Vzz is the tensor's principal value of largest size. A coupling is the size of eQVzz/h, for the isotope's tabulated quadrupole moment Q (Stone, IAEA, INDC(NDS)-0833, 2021, and for Bi arXiv:2503.19488). A site's number counts its element's sites in the structure's order.", "By Löwdin's projections in the DFT code, Bi's p orbital along the axis of Vzz holds 1.13 electrons, and the two across it 1.01 each on average. These counts move charge from anions to cations, so they compare only between sites with like neighbours, and to about 0.03 electron. In our tests an imbalance of under 0.2 electron followed the gradient poorly.", "The gradient at Au1 and Au2 is less sure than the known error says. Those of linear gold(I) were 11 to 38% too small, and those of square-planar gold(III) up to 1.9 mm/s off, most of all where the measured one is near zero.", "At Sr, Au1, Au2, Sn1, Sn2 and Sn3, a coarser mesh of k-points may change the gradient by up to a quarter, or by 0.04 × 10²¹ V/m² where it is small."]}, "run_times": {"this_property": ["r²SCAN single point with electric field gradients (10 atoms, 1,440 k-points): 2.2 min on 4 vCPUs (Intel Xeon).", "r²SCAN single point with electric field gradients on a coarser k-mesh as a check (10 atoms, 726 k-points): 60 s on 4 vCPUs (Intel Xeon).", "r²SCAN single point (10 atoms, 294 k-points): 28 s on 4 vCPUs (AMD EPYC).", "Together these used 15 vCPU-minutes."]}}